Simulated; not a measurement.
{"fragment": "TiCpCl2", "formula": "TiC5H5Cl2", "abbreviations": {"Cp": "cyclopentadienyl, C5H5"}, "face": "C49-TiSi₂(021)", "about": "Part of a network of reactions for the thermal atomic layer deposition of TiSi2 on itself. The slab was cut from the crystal at rev-vdW-DF2's lattice (a = 3.537, b = 13.585, c = 3.572 Å), and is 8.6 Å thick, with its lowest 56% of atoms held and Si outermost. In rev-vdW-DF2 it had the lowest surface energy, by only 0.1%, of 34 endings of 9 low-index faces that aren't polar, each in its smallest cell, at chemical potentials midway between those of the film's equilibria with its two neighbouring solids. In rev-vdW-DF2's tests of this slab with Cl, CO and an adatom, a finer k-mesh than the energies' moved an energy of adsorption by up to 0.010 eV (0.7%), a wider cell (where the site was the same) by 0.01 eV (0.8%), and more held layers by 0.04 eV (3.3%), where the percentages are of those energies' mean size. By rev-vdW-DF2's static energies this ending would take up more Si even at the film's Si-poor limit, so a lone fragment here binds to a face that would probably be partly covered. The solid TiSi2 of a cycle's reactions is the usual form, against which this one's static energy is -0.015 eV an atom in rev-vdW-DF2. The film is taken to be this form of the crystal, though it may grow in another, or be amorphous.", "method": "Plane-wave PAW DFT. rev-vdW-DF2 made the structures and vibrations, from starts that learned potentials proposed, and r²SCAN+rVV10, optB88-vdW and RPBE are single points on those structures. optB88-vdW is close kin to rev-vdW-DF2, so their agreement shows little, and RPBE has no dispersion, so it binds large fragments too weakly. A star marks what is adsorbed. Each fragment is alone in its cell on a clean face, where a film that grows is crowded and rough. Energies are electronic, with no zero-point energy unless they say so. The slab is Ti30Si60, with its lowest 50 atoms held, in a cell of 1.36 nm² by 27.5 Å, with a dipole correction. Its k-mesh is 2×2 shifted for structures and 3×3 for energies, which are extrapolated from a Gaussian smearing of 0.2 eV. Each energy had a search for lower electronic states. rev-vdW-DF2's also tested for a magnet, and the other methods have spin only where it found one. Free molecules and solids were relaxed in rev-vdW-DF2 too, in cells and meshes of their own, and each method has one cutoff for them and the slab. Atoms count as bonded within 1.22 times the sum of their covalent radii plus 0.1 Å, and hollows of different stacking aren't told apart. Wavenumbers are with the slab held still, so by the reduced mass the stretch of a bond to one of its atoms is too low, by up to about half where that atom is much the lighter.", "search": "The learned potential PET-MAD relaxed 112 starts, which were made by docking it at random sites. It then tried 96 changes to the lowest. Another learned potential relaxed 144 more starts. DFT relaxed 5 of the proposed structures.", "known_errors": ["Against 9 binding energies of H, O and small molecules on Ru, Rh and Ir, derived from measurements, the mean absolute error was 0.33 eV (29% of the mean size) in rev-vdW-DF2, 0.49 (43%) in r²SCAN+rVV10, 0.33 (29%) in optB88-vdW and 0.29 (25%) in RPBE. In rev-vdW-DF2, all of them were too strong. RPBE's error is mostly that of NH₃ and two alkanes, which it binds too weakly or not at all. In rev-vdW-DF2, 7 differences between them of over 0.2 eV (0.61 on average) were 25% off, and 100% had the right sign. So rev-vdW-DF2 missed our pass mark (0.2 eV and 25%, with differences under 50% off and 85% right in sign). Trends between faces are barely tested. No measured case had a halogen, a precursor or a large ligand, or was on Mo or a compound.", "In all 26 whole reactions that were checked against tabulated enthalpies (of metal halides, carbonyls and RuO₄), all four methods put the way from the gaseous precursor to the film too far uphill, by a mean 1.6 to 1.9 eV a molecule (47% to 57% of the mean size). Their spread doesn't show this error, and how it's shared among the steps is unknown.", "A random 75 early fragments were searched again, about three times as hard and from another seed. In rev-vdW-DF2 that found a state over 0.1 eV lower (3% of a mean formation energy) in 6 of them, by at most 0.8 eV. The larger ones among them had had about 50 to 65 starts on PET-MAD, where later ones have 112."], "first_starts_that_became_something_else_on_PET-MAD": {"TiCpCl* + Cl*": 11, "TiH(cyclo[CCHCHCHCH])Cl2*": 2, "Ti(cyclo[CCHCHCHCH])Cl2* + H*": 2}, "formation_energy_eV": {"reaction": "Ti(solid) + 5 CH4(g) + 2 HCl(g) → TiCpCl2* + 8.5 H2(g)", "rev-vdW-DF2": 0.2, "r²SCAN+rVV10": 0.57, "optB88-vdW": -0.01, "RPBE": 2.66, "range": "2.67 eV, 310% of their mean size (0.58 eV without RPBE)", "signs": "too near zero to tell"}, "in_rev-vdW-DF2": {"bonded": "Ti to 2 Si and 2 Ti; Cl to 2 Ti (×2)", "bonds_to_the_slab_Å": {"Ti1–Si(s)": [2.51, 2.51], "Ti1–Ti(s)": [3.21, 3.37], "Cl12–Ti(s)": [2.54, 2.71], "Cl13–Ti(s)": [2.54, 2.71]}, "own_bonds_Å": {"Ti1–C2": 2.32, "Ti1–C4": 2.36, "C2–C4": 1.42, "Ti1–C6": 2.36, "C4–C6": 1.42, "Ti1–C8": 2.36, "C6–C8": 1.42, "Ti1–C10": 2.32, "C2–C10": 1.42, "C8–C10": 1.42, "Ti1–Cl12": 2.5, "Ti1–Cl13": 2.5}, "bader_charge_e": -0.35, "bader_charges_e": {"Ti1": 1.42, "C2": -0.15, "C4": -0.13, "C6": -0.14, "C8": -0.14, "C10": -0.15, "Cl12": -0.69, "Cl13": -0.69}, "work_function_eV": {"clean": 4.95, "with_it": 4.25}, "d_band_centre_of_the_bonded_atoms_when_clean_eV": 1.01, "largest_move_of_a_slab_atom_Å": 1.26, "wavenumbers_cm-1": "44 57 71 119 124 154 175 186 194 202 240 242 319 361 400 596 597 794 805 808 824 828 885 891 999 1005 1050 1052 1113 1248 1353 1356 1418 1419 3127 3133 3144 3149 3156", "poses_and_their_eV_above_it_on_the_structures_mesh": [["Ti to 2 Si and 2 Ti; Cl to 2 Ti (×2)", 0.0], ["Ti to 3 Si; Cl to 1 Ti (×2)", 0.47], ["Ti to 2 Si and 1 Ti; Cl to 2 Ti; Cl to 1 Si", 0.79]], "structure_Å": "Ti1 0.00 0.00 1.60; C2 0.33 -0.63 3.81; H3 0.22 -1.67 4.09; C4 1.54 -0.01 3.39; H5 2.52 -0.48 3.33; C6 1.25 1.35 3.09; H7 1.95 2.09 2.71; C8 -0.13 1.58 3.35; H9 -0.65 2.53 3.26; C10 -0.70 0.35 3.79; H11 -1.74 0.18 4.05; Cl12 -2.40 -0.28 0.96; Cl13 0.06 -2.42 0.96; Ti(s) 1.02 1.17 -1.38; Ti(s) -1.25 -1.44 -0.98; Si(s) -0.71 2.03 0.32; Si(s) 2.11 -0.42 0.32; Ti(s) -3.85 0.90 -1.00; Ti(s) 1.43 -3.68 -1.00"}, "notes_on_the_results": {"doubts": ["It moves an atom of the slab by 1.26 Å, so it doesn't simply lie on the face as that was cut."]}, "run_times": ["a search for a fragment's poses with the learned potential PET-MAD (103 atoms): 673 s on 16 vCPUs (AMD EPYC).", "relaxations with a learned potential, and not DFT (103 atoms): 33 s on one shared H100.", "rev-vdW-DF2 relaxation of a slab, 6 runs (90 to 103 atoms): 52 to 1,089 s each on 16 vCPUs (AMD EPYC, Intel Xeon).", "rev-vdW-DF2 single point on a slab, with a search for lower electronic states, 3 runs (90 to 103 atoms): 22 to 557 s each on 16 vCPUs (AMD EPYC, Intel Xeon).", "r²SCAN+rVV10 single point on a slab, with a search for lower electronic states, 2 runs (90 to 103 atoms): 124 to 619 s each on 16 vCPUs (AMD EPYC, Intel Xeon).", "optB88-vdW single point on a slab, with a search for lower electronic states, 2 runs (90 to 103 atoms): 56 to 68 s each on 16 vCPUs (AMD EPYC, Intel Xeon).", "RPBE single point on a slab, with a search for lower electronic states, 2 runs (90 to 103 atoms): 38 to 100 s each on 16 vCPUs (AMD EPYC, Intel Xeon).", "rev-vdW-DF2 force constants of an adsorbate by finite differences in the DFT code, 3 runs (103 atoms): 310 to 704 s each on 16 vCPUs (AMD EPYC, Intel Xeon)."]}